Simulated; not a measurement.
{"series": "H₂ molecules in amorphous In–Zn oxides", "what_changes": "Zn's share of the cations, and the rate of cooling where the members' names differ in it", "about": "These values are gathered from the members' own records, and the series may have further members that aren't given here. A pair of members is compared in the methods that have both. The methods disagree on it if two put it in opposite orders, each by more than any stated margin, and it's otherwise too close to tell if one is within that margin. Signs are counted likewise. A percentage is null where the mean size is within the margin. Agreement between methods doesn't show that they're right.", "quantities": [{"quantity": "the mean over sites of the formation energy at charge 0, where H₂ stays whole, in eV", "methods_and_checks": ["Plane-wave PAW DFT, in periodic amorphous cells of about 72 metal atoms that a learned potential quenched and r²SCAN relaxed. r²SCAN found the structures, and the hybrids are single points there. DD-PBE0 has 1/ε∞ of exact exchange, and HISS is a double range-separated hybrid. \"HSE06, relaxed\" is no single point, but has each structure converged again in HSE06. At each charge DFT relaxed starting structures about the site, and for a full shell that stayed there a learned potential proposed more. The lowest form at the site was taken, which needn't be the lowest in the cell. Where hops were searched, it then settled, step by step, into any lower minimum that it reaches with its electrons kept, either over less than 0.2 eV or, if that minimum is no hop away, by a way no higher than its lowest hop. Values are for the settled form unless they say otherwise. Only intact H₂ was searched, and a split pair may lie lower. Its turning is treated as a harmonic vibration, which is crude in a wide void. A formation energy has the Fermi level at the conduction edge, counts O from ½O₂ and H from ½H₂ at rest, and has Kumagai and Oba's correction for a charge's images. A level (q/q′) is the Fermi level at which those charges tie. Levels are counted from the same method's conduction edge in the perfect cell, with its atoms at rest, so a negative one is in the gap and a positive one in the band. A site that has no such form, as one that traps nothing, has no value. Two sites of a cell that give the same values, as where they lead to one form, count once. The methods share their sites, so they can agree on a difference that is only the sites' scatter, and the margin is only about one standard error of a difference. From each method's conduction edge, 29 levels lay on average 0.57 eV higher in r²SCAN than in the RPA with G₀W₀'s edge, and 0.40 higher in HSE06 (19 and 14% of G₀W₀'s gap). DD-PBE0's and HISS's differed from the RPA's by 2 and 5% of it (root mean squares), though their gaps are 17% wider. In a larger sample r²SCAN's offset from the RPA was about 60% greater in Ga₂O₃ than in In-rich films, and HSE06's 35% (from seven and eight levels), so both probably understate a fall in levels with Ga. Shallow forms may ionise in a larger cell, and are commonest in films with little Ga. We found no measured energy of H₂ in such a film, so that is unchecked. In crystalline ZnO, r²SCAN's harmonic H–H stretch was 1.4% under the one that measured lines imply."], "members": [{"member": "In:Ga:Zn = 1:0:0, cooled at 30 K/ps", "note": "Over 5 of 7 sites, with a standard error of about 0.03.", "r²SCAN": 0.16, "HSE06": 0.25, "DD-PBE0": 0.25, "HISS": 0.18, "HSE06, relaxed": 0.26}, {"member": "In:Ga:Zn = 5:0:1, cooled at 30 K/ps", "note": "Over 5 of 7 sites, with a standard error of about 0.06.", "r²SCAN": 0.13, "HSE06": 0.23, "DD-PBE0": 0.23, "HISS": 0.16, "HSE06, relaxed": 0.24}, {"member": "In:Ga:Zn = 2:0:1, cooled at 30 K/ps", "note": "Over 4 of 8 sites, with a standard error of about 0.03.", "r²SCAN": 0.25, "HSE06": 0.36, "DD-PBE0": 0.35, "HISS": 0.27, "HSE06, relaxed": 0.36}, {"member": "In:Ga:Zn = 1:0:1, cooled at 10 K/ps", "note": "Over 7 of 7 sites, with a standard error of about 0.04.", "r²SCAN": 0.18, "HSE06": 0.29, "DD-PBE0": 0.28, "HISS": 0.21, "HSE06, relaxed": 0.29}, {"member": "In:Ga:Zn = 1:0:2, cooled at 10 K/ps", "note": "Over 6 of 7 sites, with a standard error of about 0.06.", "r²SCAN": 0.26, "HSE06": 0.38, "DD-PBE0": 0.37, "HISS": 0.31, "HSE06, relaxed": 0.38}, {"member": "In:Ga:Zn = 1:0:3, cooled at 30 K/ps", "note": "Over 5 of 7 sites, with a standard error of about 0.11.", "r²SCAN": 0.33, "HSE06": 0.45, "DD-PBE0": 0.44, "HISS": 0.37, "HSE06, relaxed": 0.45}, {"member": "In:Ga:Zn = 1:0:5, cooled at 30 K/ps", "note": "Over 4 of 6 sites, with a standard error of about 0.03.", "r²SCAN": 0.42, "HSE06": 0.54, "DD-PBE0": 0.52, "HISS": 0.45, "HSE06, relaxed": 0.54}], "agreement": {"margin": 0.15, "all methods": {"on_each_member's_sign": {"agree": 6, "disagree": 0, "too_close_to_tell": 1}, "on_each_pair's_order": {"agree": 6, "disagree": 0, "too_close_to_tell": 15}}, "HSE06 against r²SCAN": {"on_each_member's_sign": {"agree": 6, "disagree": 0, "too_close_to_tell": 1}, "on_each_pair's_order": {"agree": 7, "disagree": 0, "too_close_to_tell": 14}, "mean_difference": 0.11, "mean_absolute_difference_as_percent_of_the_mean_size": 44.5, "mean_absolute_difference_in_changes_between_members_as_percent_of_their_mean_size": null}, "DD-PBE0 against r²SCAN": {"on_each_member's_sign": {"agree": 6, "disagree": 0, "too_close_to_tell": 1}, "on_each_pair's_order": {"agree": 6, "disagree": 0, "too_close_to_tell": 15}, "mean_difference": 0.101, "mean_absolute_difference_as_percent_of_the_mean_size": 41.0, "mean_absolute_difference_in_changes_between_members_as_percent_of_their_mean_size": null}, "HISS against r²SCAN": {"on_each_member's_sign": {"agree": 6, "disagree": 0, "too_close_to_tell": 1}, "on_each_pair's_order": {"agree": 6, "disagree": 0, "too_close_to_tell": 15}, "mean_difference": 0.0314, "mean_absolute_difference_as_percent_of_the_mean_size": 12.7, "mean_absolute_difference_in_changes_between_members_as_percent_of_their_mean_size": null}, "HSE06, relaxed against r²SCAN": {"on_each_member's_sign": {"agree": 6, "disagree": 0, "too_close_to_tell": 1}, "on_each_pair's_order": {"agree": 7, "disagree": 0, "too_close_to_tell": 14}, "mean_difference": 0.113, "mean_absolute_difference_as_percent_of_the_mean_size": 45.7, "mean_absolute_difference_in_changes_between_members_as_percent_of_their_mean_size": null}}}, {"quantity": "the mean over sites of the barrier of the lowest hop found at charge 0 (H₂ moves to another place), in eV", "methods_and_checks": ["Plane-wave PAW DFT, in periodic amorphous cells of about 72 metal atoms that a learned potential quenched and r²SCAN relaxed. r²SCAN found the structures, and the hybrids are single points there. DD-PBE0 has 1/ε∞ of exact exchange, and HISS is a double range-separated hybrid. \"HSE06, relaxed\" is no single point, but has each structure converged again in HSE06. At each charge DFT relaxed starting structures about the site, and for a full shell that stayed there a learned potential proposed more. The lowest form at the site was taken, which needn't be the lowest in the cell. Where hops were searched, it then settled, step by step, into any lower minimum that it reaches with its electrons kept, either over less than 0.2 eV or, if that minimum is no hop away, by a way no higher than its lowest hop. Values are for the settled form unless they say otherwise. Only intact H₂ was searched, and a split pair may lie lower. Its turning is treated as a harmonic vibration, which is crude in a wide void. A hop moves an O or H by over 1.5 Å to another site, or changes what an H is bonded to. It keeps any trapped electrons at every minimum and saddle on its way, and in r²SCAN has a barrier back of at least 0.15 eV. Its barrier is r²SCAN's highest saddle over the start, with no zero-point energy or correction for images. Where it has several, those within 0.1 eV of that one were tested too, and some lower ones, as where its prefactor is large. Its rate adds the waiting time over any of them that lengthens the wait by a quarter or more in some method. An untested one may still be the slowest. A rate is along that one way, and counts no time in any minimum but the start. A hop's end may fall further. A single hop may be undone, so these aren't the activation energies of diffusion. A hop is a site's lowest of its sort in r²SCAN, even where the defect would sooner ionise. A site has no value where none of that sort was converged, and may have none where its search suggests a lower one, so those that have one needn't be typical. Nor has it one in a method in which the hop is shallow, with a filled level at its start or a counted saddle over the conduction edge or within 0.3 eV of it. Two sites of a cell that give the same values, as where they lead to one form, count once. The methods share their sites, so they can agree on a difference that is only the sites' scatter, and the margin is only about one standard error of a difference. Against the RPA at the same structures, 36 barriers of defects with H were on average 12% lower in r²SCAN, and 7 to 8% in HSE06 and DD-PBE0, while HISS's scattered by 12%. For 24 of bare vacancies, the root mean square difference was 5% in HSE06 and DD-PBE0, 10% in r²SCAN and 14% in HISS. Converged again in cells eight times as large, in r²SCAN at the lower cutoff, 61 barriers moved by 0.10 eV (root mean square; 12% of their mean), and most where the defect rearranges the film widely. Nine more had saddles whose filled level lay over r²SCAN's conduction edge or within 0.3 eV of it, and at least four of those ionised. Even with their electrons kept at the defect, the nine fell by 25% on average (17% in HSE06 at those structures), and two by over 75%. We found no measured barrier or rate that is known to be this defect's, so these values are unchecked. Models of films' anneals and transistors' drift that were built on like calculations have missed their tests against measurements."], "members": [{"member": "In:Ga:Zn = 1:0:0, cooled at 30 K/ps", "note": "Over 4 of 7 sites, with a standard error of about 0.18.", "r²SCAN": 0.69, "HSE06": 0.68, "DD-PBE0": 0.68, "HISS": 0.7, "HSE06, relaxed": 0.68}, {"member": "In:Ga:Zn = 5:0:1, cooled at 30 K/ps", "note": "Over 5 of 7 sites, with a standard error of about 0.22.", "r²SCAN": 0.88, "HSE06": 0.86, "DD-PBE0": 0.86, "HISS": 0.88, "HSE06, relaxed": 0.85}, {"member": "In:Ga:Zn = 1:0:1, cooled at 10 K/ps", "note": "Over 6 of 7 sites, with a standard error of about 0.13.", "r²SCAN": 1.13, "HSE06": 1.09, "DD-PBE0": 1.09, "HISS": 1.07, "HSE06, relaxed": 1.09}, {"member": "In:Ga:Zn = 1:0:2, cooled at 10 K/ps", "note": "Over 5 of 7 sites, with a standard error of about 0.11.", "r²SCAN": 1.11, "HSE06": 1.12, "DD-PBE0": 1.12, "HISS": 1.15, "HSE06, relaxed": 1.12}, {"member": "In:Ga:Zn = 1:0:3, cooled at 30 K/ps", "note": "Over 5 of 7 sites, with a standard error of about 0.25.", "r²SCAN": 0.9, "HSE06": 0.88, "DD-PBE0": 0.88, "HISS": 0.9, "HSE06, relaxed": 0.88}, {"member": "In:Ga:Zn = 1:0:5, cooled at 30 K/ps", "note": "Over 4 of 6 sites, with a standard error of about 0.07.", "r²SCAN": 0.71, "HSE06": 0.68, "DD-PBE0": 0.69, "HISS": 0.7, "HSE06, relaxed": 0.69}], "agreement": {"margin": 0.35, "all methods": {"on_each_member's_sign": {"agree": 6, "disagree": 0}, "on_each_pair's_order": {"agree": 4, "disagree": 0, "too_close_to_tell": 11}}, "HSE06 against r²SCAN": {"on_each_member's_sign": {"agree": 6, "disagree": 0}, "on_each_pair's_order": {"agree": 4, "disagree": 0, "too_close_to_tell": 11}, "mean_difference": -0.0183, "mean_absolute_difference_as_percent_of_the_mean_size": 2.4, "mean_absolute_difference_in_changes_between_members_as_percent_of_their_mean_size": null}, "DD-PBE0 against r²SCAN": {"on_each_member's_sign": {"agree": 6, "disagree": 0}, "on_each_pair's_order": {"agree": 4, "disagree": 0, "too_close_to_tell": 11}, "mean_difference": -0.0167, "mean_absolute_difference_as_percent_of_the_mean_size": 2.2, "mean_absolute_difference_in_changes_between_members_as_percent_of_their_mean_size": null}, "HISS against r²SCAN": {"on_each_member's_sign": {"agree": 6, "disagree": 0}, "on_each_pair's_order": {"agree": 4, "disagree": 0, "too_close_to_tell": 11}, "mean_difference": -0.00333, "mean_absolute_difference_as_percent_of_the_mean_size": 2.2, "mean_absolute_difference_in_changes_between_members_as_percent_of_their_mean_size": null}, "HSE06, relaxed against r²SCAN": {"on_each_member's_sign": {"agree": 6, "disagree": 0}, "on_each_pair's_order": {"agree": 4, "disagree": 0, "too_close_to_tell": 11}, "mean_difference": -0.0183, "mean_absolute_difference_as_percent_of_the_mean_size": 2.4, "mean_absolute_difference_in_changes_between_members_as_percent_of_their_mean_size": null}}}, {"quantity": "the mean over sites of log10 of the rate per second of the lowest hop found at charge 0 (H₂ moves to another place), at 400 °C", "methods_and_checks": ["Plane-wave PAW DFT, in periodic amorphous cells of about 72 metal atoms that a learned potential quenched and r²SCAN relaxed. r²SCAN found the structures, and the hybrids are single points there. DD-PBE0 has 1/ε∞ of exact exchange, and HISS is a double range-separated hybrid. \"HSE06, relaxed\" is no single point, but has each structure converged again in HSE06. At each charge DFT relaxed starting structures about the site, and for a full shell that stayed there a learned potential proposed more. The lowest form at the site was taken, which needn't be the lowest in the cell. Where hops were searched, it then settled, step by step, into any lower minimum that it reaches with its electrons kept, either over less than 0.2 eV or, if that minimum is no hop away, by a way no higher than its lowest hop. Values are for the settled form unless they say otherwise. Only intact H₂ was searched, and a split pair may lie lower. Its turning is treated as a harmonic vibration, which is crude in a wide void. A hop moves an O or H by over 1.5 Å to another site, or changes what an H is bonded to. It keeps any trapped electrons at every minimum and saddle on its way, and in r²SCAN has a barrier back of at least 0.15 eV. Its barrier is r²SCAN's highest saddle over the start, with no zero-point energy or correction for images. Where it has several, those within 0.1 eV of that one were tested too, and some lower ones, as where its prefactor is large. Its rate adds the waiting time over any of them that lengthens the wait by a quarter or more in some method. An untested one may still be the slowest. A rate is along that one way, and counts no time in any minimum but the start. A hop's end may fall further. A single hop may be undone, so these aren't the activation energies of diffusion. A hop is a site's lowest of its sort in r²SCAN, even where the defect would sooner ionise. A site has no value where none of that sort was converged, and may have none where its search suggests a lower one, so those that have one needn't be typical. Nor has it one in a method in which the hop is shallow, with a filled level at its start or a counted saddle over the conduction edge or within 0.3 eV of it. Rates are from harmonic transition-state theory with quantum modes and no thermal expansion, times Skodje and Truhlar's tunnelling factor for a parabolic barrier. A prefactor is one saddle's rate divided by exp(−barrier/kT), so it includes the zero-point energy, which the barrier leaves out. Every method's rate has r²SCAN's prefactor, in which any other mode within 15 cm⁻¹ of zero counts as 15. Two sites of a cell that give the same values, as where they lead to one form, count once. The methods share their sites, so they can agree on a difference that is only the sites' scatter, and the margin is only about one standard error of a difference. Against the RPA at the same structures, 36 barriers of defects with H were on average 12% lower in r²SCAN, and 7 to 8% in HSE06 and DD-PBE0, while HISS's scattered by 12%. For 24 of bare vacancies, the root mean square difference was 5% in HSE06 and DD-PBE0, 10% in r²SCAN and 14% in HISS. Converged again in cells eight times as large, in r²SCAN at the lower cutoff, 61 barriers moved by 0.10 eV (root mean square; 12% of their mean), and most where the defect rearranges the film widely. Nine more had saddles whose filled level lay over r²SCAN's conduction edge or within 0.3 eV of it, and at least four of those ionised. Even with their electrons kept at the defect, the nine fell by 25% on average (17% in HSE06 at those structures), and two by over 75%. We found no measured barrier or rate that is known to be this defect's, so these values are unchecked. Models of films' anneals and transistors' drift that were built on like calculations have missed their tests against measurements."], "members": [{"member": "In:Ga:Zn = 1:0:0, cooled at 30 K/ps", "note": "Over 4 of 7 sites, with a standard error of about 1.32.", "r²SCAN": 7.2, "HSE06": 7.2, "DD-PBE0": 7.2, "HISS": 7.1, "HSE06, relaxed": 7.3}, {"member": "In:Ga:Zn = 5:0:1, cooled at 30 K/ps", "note": "Over 5 of 7 sites, with a standard error of about 1.43.", "r²SCAN": 5.6, "HSE06": 5.7, "DD-PBE0": 5.7, "HISS": 5.5, "HSE06, relaxed": 5.8}, {"member": "In:Ga:Zn = 1:0:1, cooled at 10 K/ps", "note": "Over 6 of 7 sites, with a standard error of about 1.36.", "r²SCAN": 3.6, "HSE06": 3.9, "DD-PBE0": 3.9, "HISS": 4.0, "HSE06, relaxed": 3.9}, {"member": "In:Ga:Zn = 1:0:2, cooled at 10 K/ps", "note": "Over 5 of 7 sites, with a standard error of about 0.80.", "r²SCAN": 4.0, "HSE06": 3.9, "DD-PBE0": 3.9, "HISS": 3.6, "HSE06, relaxed": 3.9}, {"member": "In:Ga:Zn = 1:0:3, cooled at 30 K/ps", "note": "Over 5 of 7 sites, with a standard error of about 2.04.", "r²SCAN": 5.7, "HSE06": 5.8, "DD-PBE0": 5.8, "HISS": 5.7, "HSE06, relaxed": 5.8}, {"member": "In:Ga:Zn = 1:0:5, cooled at 30 K/ps", "note": "Over 4 of 6 sites, with a standard error of about 0.49.", "r²SCAN": 6.7, "HSE06": 6.9, "DD-PBE0": 6.9, "HISS": 6.8, "HSE06, relaxed": 6.9}], "agreement": {"margin": 2.88, "all methods": {"on_each_member's_sign": {"agree": 6, "disagree": 0}, "on_each_pair's_order": {"agree": 2, "disagree": 0, "too_close_to_tell": 13}}, "HSE06 against r²SCAN": {"on_each_member's_sign": {"agree": 6, "disagree": 0}, "on_each_pair's_order": {"agree": 3, "disagree": 0, "too_close_to_tell": 12}, "mean_difference": 0.1, "mean_absolute_difference_as_percent_of_the_mean_size": 2.4, "mean_absolute_difference_in_changes_between_members_as_percent_of_their_mean_size": null}, "DD-PBE0 against r²SCAN": {"on_each_member's_sign": {"agree": 6, "disagree": 0}, "on_each_pair's_order": {"agree": 3, "disagree": 0, "too_close_to_tell": 12}, "mean_difference": 0.1, "mean_absolute_difference_as_percent_of_the_mean_size": 2.4, "mean_absolute_difference_in_changes_between_members_as_percent_of_their_mean_size": null}, "HISS against r²SCAN": {"on_each_member's_sign": {"agree": 6, "disagree": 0}, "on_each_pair's_order": {"agree": 2, "disagree": 0, "too_close_to_tell": 13}, "mean_difference": -0.0167, "mean_absolute_difference_as_percent_of_the_mean_size": 3.4, "mean_absolute_difference_in_changes_between_members_as_percent_of_their_mean_size": null}, "HSE06, relaxed against r²SCAN": {"on_each_member's_sign": {"agree": 6, "disagree": 0}, "on_each_pair's_order": {"agree": 3, "disagree": 0, "too_close_to_tell": 12}, "mean_difference": 0.133, "mean_absolute_difference_as_percent_of_the_mean_size": 3.0, "mean_absolute_difference_in_changes_between_members_as_percent_of_their_mean_size": null}}}, {"quantity": "the mean over sites of the barrier of the lowest hop found at charge 0 (from H₂ to one H on metal and a hydroxyl), in eV", "methods_and_checks": ["Plane-wave PAW DFT, in periodic amorphous cells of about 72 metal atoms that a learned potential quenched and r²SCAN relaxed. r²SCAN found the structures, and the hybrids are single points there. DD-PBE0 has 1/ε∞ of exact exchange, and HISS is a double range-separated hybrid. \"HSE06, relaxed\" is no single point, but has each structure converged again in HSE06. At each charge DFT relaxed starting structures about the site, and for a full shell that stayed there a learned potential proposed more. The lowest form at the site was taken, which needn't be the lowest in the cell. Where hops were searched, it then settled, step by step, into any lower minimum that it reaches with its electrons kept, either over less than 0.2 eV or, if that minimum is no hop away, by a way no higher than its lowest hop. Values are for the settled form unless they say otherwise. Only intact H₂ was searched, and a split pair may lie lower. Its turning is treated as a harmonic vibration, which is crude in a wide void. A hop moves an O or H by over 1.5 Å to another site, or changes what an H is bonded to. It keeps any trapped electrons at every minimum and saddle on its way, and in r²SCAN has a barrier back of at least 0.15 eV. Its barrier is r²SCAN's highest saddle over the start, with no zero-point energy or correction for images. Where it has several, those within 0.1 eV of that one were tested too, and some lower ones, as where its prefactor is large. Its rate adds the waiting time over any of them that lengthens the wait by a quarter or more in some method. An untested one may still be the slowest. A rate is along that one way, and counts no time in any minimum but the start. A hop's end may fall further. A single hop may be undone, so these aren't the activation energies of diffusion. A hop is a site's lowest of its sort in r²SCAN, even where the defect would sooner ionise. A site has no value where none of that sort was converged, and may have none where its search suggests a lower one, so those that have one needn't be typical. Nor has it one in a method in which the hop is shallow, with a filled level at its start or a counted saddle over the conduction edge or within 0.3 eV of it. Two sites of a cell that give the same values, as where they lead to one form, count once. The methods share their sites, so they can agree on a difference that is only the sites' scatter, and the margin is only about one standard error of a difference. Against the RPA at the same structures, 36 barriers of defects with H were on average 12% lower in r²SCAN, and 7 to 8% in HSE06 and DD-PBE0, while HISS's scattered by 12%. For 24 of bare vacancies, the root mean square difference was 5% in HSE06 and DD-PBE0, 10% in r²SCAN and 14% in HISS. Converged again in cells eight times as large, in r²SCAN at the lower cutoff, 61 barriers moved by 0.10 eV (root mean square; 12% of their mean), and most where the defect rearranges the film widely. Nine more had saddles whose filled level lay over r²SCAN's conduction edge or within 0.3 eV of it, and at least four of those ionised. Even with their electrons kept at the defect, the nine fell by 25% on average (17% in HSE06 at those structures), and two by over 75%. We found no measured barrier or rate that is known to be this defect's, so these values are unchecked. Models of films' anneals and transistors' drift that were built on like calculations have missed their tests against measurements."], "members": [{"member": "In:Ga:Zn = 1:0:0, cooled at 30 K/ps", "note": "Over 5 of 7 sites, with a standard error of about 0.02.", "r²SCAN": 0.36, "HSE06": 0.38, "DD-PBE0": 0.39, "HISS": 0.49, "HSE06, relaxed": 0.39}, {"member": "In:Ga:Zn = 5:0:1, cooled at 30 K/ps", "note": "Over 5 of 7 sites, with a standard error of about 0.11.", "r²SCAN": 0.7, "HSE06": 0.71, "DD-PBE0": 0.71, "HISS": 0.83, "HSE06, relaxed": 0.71}, {"member": "In:Ga:Zn = 2:0:1, cooled at 30 K/ps", "note": "Over 4 of 8 sites, with a standard error of about 0.06.", "r²SCAN": 0.54, "HSE06": 0.52, "DD-PBE0": 0.53, "HISS": 0.61, "HSE06, relaxed": 0.53}, {"member": "In:Ga:Zn = 1:0:1, cooled at 10 K/ps", "note": "Over 7 of 7 sites, with a standard error of about 0.07.", "r²SCAN": 0.41, "HSE06": 0.42, "DD-PBE0": 0.42, "HISS": 0.51, "HSE06, relaxed": 0.42}, {"member": "In:Ga:Zn = 1:0:2, cooled at 10 K/ps", "note": "Over 6 of 7 sites, with a standard error of about 0.04.", "r²SCAN": 0.38, "HSE06": 0.4, "DD-PBE0": 0.4, "HISS": 0.47, "HSE06, relaxed": 0.4}, {"member": "In:Ga:Zn = 1:0:3, cooled at 30 K/ps", "note": "Over 5 of 7 sites, with a standard error of about 0.07.", "r²SCAN": 0.39, "HSE06": 0.37, "DD-PBE0": 0.38, "HISS": 0.43, "HSE06, relaxed": 0.37}, {"member": "In:Ga:Zn = 1:0:5, cooled at 30 K/ps", "note": "Over 4 of 6 sites, with a standard error of about 0.12.", "r²SCAN": 0.48, "HSE06": 0.46, "DD-PBE0": 0.47, "HISS": 0.48, "HSE06, relaxed": 0.47}], "agreement": {"margin": 0.17, "all methods": {"on_each_member's_sign": {"agree": 7, "disagree": 0}, "on_each_pair's_order": {"agree": 5, "disagree": 0, "too_close_to_tell": 16}}, "HSE06 against r²SCAN": {"on_each_member's_sign": {"agree": 7, "disagree": 0}, "on_each_pair's_order": {"agree": 5, "disagree": 0, "too_close_to_tell": 16}, "mean_difference": 0.0, "mean_absolute_difference_as_percent_of_the_mean_size": 3.7, "mean_absolute_difference_in_changes_between_members_as_percent_of_their_mean_size": null}, "DD-PBE0 against r²SCAN": {"on_each_member's_sign": {"agree": 7, "disagree": 0}, "on_each_pair's_order": {"agree": 5, "disagree": 0, "too_close_to_tell": 16}, "mean_difference": 0.00571, "mean_absolute_difference_as_percent_of_the_mean_size": 3.1, "mean_absolute_difference_in_changes_between_members_as_percent_of_their_mean_size": null}, "HISS against r²SCAN": {"on_each_member's_sign": {"agree": 7, "disagree": 0}, "on_each_pair's_order": {"agree": 5, "disagree": 0, "too_close_to_tell": 16}, "mean_difference": 0.08, "mean_absolute_difference_as_percent_of_the_mean_size": 17.2, "mean_absolute_difference_in_changes_between_members_as_percent_of_their_mean_size": null}, "HSE06, relaxed against r²SCAN": {"on_each_member's_sign": {"agree": 7, "disagree": 0}, "on_each_pair's_order": {"agree": 5, "disagree": 0, "too_close_to_tell": 16}, "mean_difference": 0.00429, "mean_absolute_difference_as_percent_of_the_mean_size": 3.4, "mean_absolute_difference_in_changes_between_members_as_percent_of_their_mean_size": null}}}, {"quantity": "the mean over sites of log10 of the rate per second of the lowest hop found at charge 0 (from H₂ to one H on metal and a hydroxyl), at 400 °C", "methods_and_checks": ["Plane-wave PAW DFT, in periodic amorphous cells of about 72 metal atoms that a learned potential quenched and r²SCAN relaxed. r²SCAN found the structures, and the hybrids are single points there. DD-PBE0 has 1/ε∞ of exact exchange, and HISS is a double range-separated hybrid. \"HSE06, relaxed\" is no single point, but has each structure converged again in HSE06. At each charge DFT relaxed starting structures about the site, and for a full shell that stayed there a learned potential proposed more. The lowest form at the site was taken, which needn't be the lowest in the cell. Where hops were searched, it then settled, step by step, into any lower minimum that it reaches with its electrons kept, either over less than 0.2 eV or, if that minimum is no hop away, by a way no higher than its lowest hop. Values are for the settled form unless they say otherwise. Only intact H₂ was searched, and a split pair may lie lower. Its turning is treated as a harmonic vibration, which is crude in a wide void. A hop moves an O or H by over 1.5 Å to another site, or changes what an H is bonded to. It keeps any trapped electrons at every minimum and saddle on its way, and in r²SCAN has a barrier back of at least 0.15 eV. Its barrier is r²SCAN's highest saddle over the start, with no zero-point energy or correction for images. Where it has several, those within 0.1 eV of that one were tested too, and some lower ones, as where its prefactor is large. Its rate adds the waiting time over any of them that lengthens the wait by a quarter or more in some method. An untested one may still be the slowest. A rate is along that one way, and counts no time in any minimum but the start. A hop's end may fall further. A single hop may be undone, so these aren't the activation energies of diffusion. A hop is a site's lowest of its sort in r²SCAN, even where the defect would sooner ionise. A site has no value where none of that sort was converged, and may have none where its search suggests a lower one, so those that have one needn't be typical. Nor has it one in a method in which the hop is shallow, with a filled level at its start or a counted saddle over the conduction edge or within 0.3 eV of it. Rates are from harmonic transition-state theory with quantum modes and no thermal expansion, times Skodje and Truhlar's tunnelling factor for a parabolic barrier. A prefactor is one saddle's rate divided by exp(−barrier/kT), so it includes the zero-point energy, which the barrier leaves out. Every method's rate has r²SCAN's prefactor, in which any other mode within 15 cm⁻¹ of zero counts as 15. Two sites of a cell that give the same values, as where they lead to one form, count once. The methods share their sites, so they can agree on a difference that is only the sites' scatter, and the margin is only about one standard error of a difference. Against the RPA at the same structures, 36 barriers of defects with H were on average 12% lower in r²SCAN, and 7 to 8% in HSE06 and DD-PBE0, while HISS's scattered by 12%. For 24 of bare vacancies, the root mean square difference was 5% in HSE06 and DD-PBE0, 10% in r²SCAN and 14% in HISS. Converged again in cells eight times as large, in r²SCAN at the lower cutoff, 61 barriers moved by 0.10 eV (root mean square; 12% of their mean), and most where the defect rearranges the film widely. Nine more had saddles whose filled level lay over r²SCAN's conduction edge or within 0.3 eV of it, and at least four of those ionised. Even with their electrons kept at the defect, the nine fell by 25% on average (17% in HSE06 at those structures), and two by over 75%. We found no measured barrier or rate that is known to be this defect's, so these values are unchecked. Models of films' anneals and transistors' drift that were built on like calculations have missed their tests against measurements."], "members": [{"member": "In:Ga:Zn = 1:0:0, cooled at 30 K/ps", "note": "Over 5 of 7 sites, with a standard error of about 0.13.", "r²SCAN": 9.9, "HSE06": 9.8, "DD-PBE0": 9.7, "HISS": 9.0, "HSE06, relaxed": 9.7}, {"member": "In:Ga:Zn = 5:0:1, cooled at 30 K/ps", "note": "Over 5 of 7 sites, with a standard error of about 0.33.", "r²SCAN": 7.8, "HSE06": 7.7, "DD-PBE0": 7.7, "HISS": 6.8, "HSE06, relaxed": 7.8}, {"member": "In:Ga:Zn = 2:0:1, cooled at 30 K/ps", "note": "Over 4 of 8 sites, with a standard error of about 0.50.", "r²SCAN": 8.3, "HSE06": 8.5, "DD-PBE0": 8.4, "HISS": 7.8, "HSE06, relaxed": 8.4}, {"member": "In:Ga:Zn = 1:0:1, cooled at 10 K/ps", "note": "Over 7 of 7 sites, with a standard error of about 0.57.", "r²SCAN": 9.5, "HSE06": 9.4, "DD-PBE0": 9.4, "HISS": 8.7, "HSE06, relaxed": 9.4}, {"member": "In:Ga:Zn = 1:0:2, cooled at 10 K/ps", "note": "Over 6 of 7 sites, with a standard error of about 0.24.", "r²SCAN": 9.4, "HSE06": 9.3, "DD-PBE0": 9.3, "HISS": 8.8, "HSE06, relaxed": 9.3}, {"member": "In:Ga:Zn = 1:0:3, cooled at 30 K/ps", "note": "Over 5 of 7 sites, with a standard error of about 0.67.", "r²SCAN": 9.8, "HSE06": 9.9, "DD-PBE0": 9.9, "HISS": 9.5, "HSE06, relaxed": 9.9}, {"member": "In:Ga:Zn = 1:0:5, cooled at 30 K/ps", "note": "Over 4 of 6 sites, with a standard error of about 0.66.", "r²SCAN": 8.6, "HSE06": 8.8, "DD-PBE0": 8.7, "HISS": 8.5, "HSE06, relaxed": 8.8}], "agreement": {"margin": 0.95, "all methods": {"on_each_member's_sign": {"agree": 7, "disagree": 0}, "on_each_pair's_order": {"agree": 7, "disagree": 0, "too_close_to_tell": 14}}, "HSE06 against r²SCAN": {"on_each_member's_sign": {"agree": 7, "disagree": 0}, "on_each_pair's_order": {"agree": 8, "disagree": 0, "too_close_to_tell": 13}, "mean_difference": 0.0143, "mean_absolute_difference_as_percent_of_the_mean_size": 1.4, "mean_absolute_difference_in_changes_between_members_as_percent_of_their_mean_size": 16.7}, "DD-PBE0 against r²SCAN": {"on_each_member's_sign": {"agree": 7, "disagree": 0}, "on_each_pair's_order": {"agree": 9, "disagree": 0, "too_close_to_tell": 12}, "mean_difference": -0.0286, "mean_absolute_difference_as_percent_of_the_mean_size": 1.3, "mean_absolute_difference_in_changes_between_members_as_percent_of_their_mean_size": 14.7}, "HISS against r²SCAN": {"on_each_member's_sign": {"agree": 7, "disagree": 0}, "on_each_pair's_order": {"agree": 8, "disagree": 0, "too_close_to_tell": 13}, "mean_difference": -0.6, "mean_absolute_difference_as_percent_of_the_mean_size": 6.6, "mean_absolute_difference_in_changes_between_members_as_percent_of_their_mean_size": 41.2}, "HSE06, relaxed against r²SCAN": {"on_each_member's_sign": {"agree": 7, "disagree": 0}, "on_each_pair's_order": {"agree": 8, "disagree": 0, "too_close_to_tell": 13}, "mean_difference": 0.0, "mean_absolute_difference_as_percent_of_the_mean_size": 1.3, "mean_absolute_difference_in_changes_between_members_as_percent_of_their_mean_size": 17.6}}}]}